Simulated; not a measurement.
{"formula": "Pa3Ru2RhGa3", "space_group": "P-62m", "property": "electric field gradients and quadrupole couplings", "method": {"name": "r²SCAN", "program": "dft", "known_error": "In our tests on 74 crystals, 83 quadrupole couplings of various elements lay typically 10% from the measured ones, and within 25% four times in five, though small ones can be far off."}, "notes": ["The gradients are for atoms at rest. Vzz is the tensor's principal value of largest size. A coupling is the size of eQVzz/h, for the isotope's tabulated quadrupole moment Q (Stone, IAEA, INDC(NDS)-0833, 2021).", "Spin–orbit coupling is left out, which can move the gradients at and beside Pa. In our tests it moved some heavy elements' by next to nothing, and Bi's in Bi₂Se₃ by over half.", "The remaining notes are on the crystal's structure and ground state.", "Few compounds of Pa have been made, so a missing competing phase is likelier than usual.", "DFT can miss strong correlation in the 5f bands of protactinium, so the real states at the Fermi level may be quite different."], "caution": "Some of these results are doubtful; see the notes after them.", "structure": {"cell": {"a": 7.023, "c": 3.939}, "sites": [["Pa", "3f", 0.4186, 0, 0], ["Ru", "2d", "1/3", "2/3", 0.5], ["Rh", "1a", 0, 0, 0], ["Ga", "3g", 0.7596, 0, 0.5]], "relaxed_in": "r²SCAN", "starting_structure": "a calculated one from the Alexandria database"}, "values": {"sites": {"Pa": {"Vzz_1e21_V_per_m2": null}, "Ru": {"Vzz_1e21_V_per_m2": 16.2, "asymmetry": 0.0, "isotope": "101Ru", "quadrupole_coupling_size_MHz": 180, "highest_NQR_line_MHz": 54.1}, "Rh": {"Vzz_1e21_V_per_m2": -0.69, "asymmetry": 0.0}, "Ga": {"Vzz_1e21_V_per_m2": -4.8, "asymmetry": 0.14, "Vzz_axis": "along c", "isotope": "69Ga", "quadrupole_coupling_size_MHz": 19.9, "highest_NQR_line_MHz": 9.96}}}, "ground_state": {"method": "r²SCAN", "program": "dft", "energy_above_hull_meV_per_atom": 0, "magnetic_order": "none"}, "notes_on_the_results": {"notes": ["In 10²¹ V/m², Vzz comes out as +27.1 (asymmetry 0.53) at Pa. That isn't given as a value, since the f shell may be partly filled, and this calculation can't be relied on for which of its orbitals are filled.", "By Löwdin's projections, Ga's p orbital along the axis of Vzz holds 0.77 electrons, and the two across it 0.68 each on average. These counts move charge from anions to cations, so they compare only between sites with like neighbours, and to about 0.03 electron. In our tests an imbalance of under 0.2 electron followed the gradient poorly.", "At Ru and Rh, a coarser mesh of k-points may change the gradient by up to a quarter, or by 0.04 × 10²¹ V/m² where it is small."]}, "run_times": {"this_property": ["r²SCAN single point with electric field gradients (9 atoms, 3,024 k-points): 93 s on 16 vCPUs (Intel Xeon).", "r²SCAN single point with electric field gradients (9 atoms, 1,296 k-points): 2.1 min on 4 vCPUs (Intel Xeon).", "r²SCAN single point (9 atoms, 637 k-points): 77 s on 4 vCPUs (Intel Xeon).", "Together these used 38 vCPU-minutes."]}}